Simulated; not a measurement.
{"series": "The Σ67 (972)[-111] symmetric tilt boundary in bcc crystals", "what_changes": "the crystal", "about": "These values are gathered from the members' own records, and the series may have further members that aren't given here. A pair of members is compared in the methods that have both. The methods disagree on it if two put it in opposite orders, each by more than any stated margin, and it's otherwise too close to tell if one is within that margin. Signs are counted likewise. A percentage is null where the mean size is within the margin. Agreement between methods doesn't show that they're right.", "quantities": [{"quantity": "the boundary's energy, in J/m²", "methods_and_checks": ["DFT at 0 K in the DFT code, on the lowest form that a search with potentials found, but for any that was set aside. r²SCAN relaxed it, and PBEsol and RPBE are single points, scaled to their own bulk volumes. The parted faces keep the boundary's repeat, with no larger reconstruction, and may keep part of the boundary. This sort missed its lab check, of clean boundaries in metals. The median of three of our higher-energy boundaries stood for a polycrystal. The energies were measured hot, and ours are at 0 K. Works of separation are unchecked."], "members": [{"member": "Mo", "r²SCAN": 2.015, "PBEsol": 1.986, "RPBE": 1.811}, {"member": "W", "r²SCAN": 2.621, "PBEsol": 2.528, "RPBE": 2.344}], "agreement": {"margin": 0.02, "all methods": {"on_each_member's_sign": {"agree": 2, "disagree": 0}, "on_each_pair's_order": {"agree": 1, "disagree": 0}}, "PBEsol against r²SCAN": {"on_each_member's_sign": {"agree": 2, "disagree": 0}, "on_each_pair's_order": {"agree": 1, "disagree": 0}, "mean_difference": -0.061, "mean_absolute_difference_as_percent_of_the_mean_size": 2.6, "mean_absolute_difference_in_changes_between_members_as_percent_of_their_mean_size": 10.6}, "RPBE against r²SCAN": {"on_each_member's_sign": {"agree": 2, "disagree": 0}, "on_each_pair's_order": {"agree": 1, "disagree": 0}, "mean_difference": -0.241, "mean_absolute_difference_as_percent_of_the_mean_size": 10.4, "mean_absolute_difference_in_changes_between_members_as_percent_of_their_mean_size": 12.0}}}, {"quantity": "the work of separation, in J/m²", "methods_and_checks": ["DFT at 0 K in the DFT code, on the lowest form that a search with potentials found, but for any that was set aside. r²SCAN relaxed it, and PBEsol and RPBE are single points, scaled to their own bulk volumes. The parted faces keep the boundary's repeat, with no larger reconstruction, and may keep part of the boundary. This sort missed its lab check, of clean boundaries in metals. The median of three of our higher-energy boundaries stood for a polycrystal. The energies were measured hot, and ours are at 0 K. Works of separation are unchecked."], "members": [{"member": "Mo", "r²SCAN": 4.39, "PBEsol": 4.64, "RPBE": 3.77}, {"member": "W", "r²SCAN": 4.88, "PBEsol": 5.06, "RPBE": 4.23}], "agreement": {"margin": 0.04, "all methods": {"on_each_member's_sign": {"agree": 2, "disagree": 0}, "on_each_pair's_order": {"agree": 1, "disagree": 0}}, "PBEsol against r²SCAN": {"on_each_member's_sign": {"agree": 2, "disagree": 0}, "on_each_pair's_order": {"agree": 1, "disagree": 0}, "mean_difference": 0.215, "mean_absolute_difference_as_percent_of_the_mean_size": 4.6, "mean_absolute_difference_in_changes_between_members_as_percent_of_their_mean_size": 14.3}, "RPBE against r²SCAN": {"on_each_member's_sign": {"agree": 2, "disagree": 0}, "on_each_pair's_order": {"agree": 1, "disagree": 0}, "mean_difference": -0.635, "mean_absolute_difference_as_percent_of_the_mean_size": 13.7, "mean_absolute_difference_in_changes_between_members_as_percent_of_their_mean_size": 6.1}}}, {"quantity": "the excess volume, in Å³/Å²", "methods_and_checks": ["DFT at 0 K in the DFT code, on the lowest form that a search with potentials found, but for any that was set aside. r²SCAN relaxed it, and PBEsol and RPBE are single points, scaled to their own bulk volumes. The parted faces keep the boundary's repeat, with no larger reconstruction, and may keep part of the boundary. This sort missed its lab check, of clean boundaries in metals. The median of three of our higher-energy boundaries stood for a polycrystal. The energies were measured hot, and ours are at 0 K. Works of separation are unchecked."], "members": [{"member": "Mo", "r²SCAN": 0.22}, {"member": "W", "r²SCAN": 0.3}]}]}